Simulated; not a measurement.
{"formula": "Sc2TaCo5B2", "space_group": "P4/mbm", "property": "a calculation that gave no result", "of": {"calculation": "magnetocrystalline anisotropy", "settings": {"functional": "r2SCAN", "self-consistent": false}}, "method": {"name": "magnetocrystalline anisotropy, for the crystal as relaxed in r²SCAN", "program": "dft"}, "notes": ["The remaining notes are on the crystal's structure and ground state.", "r²SCAN puts the magnetic metals Cr, Fe and Co too low in energy beside many of their compounds, so one that has been made can seem unstable, most of all where that element is among its competing phases.", "r²SCAN can give a metal moments that are too large, or that the real one lacks, and can choose the wrong order."], "caution": "The crystal's structure or ground state is in some doubt; see the notes after the results.", "structure": {"cell": {"a": 8.845, "c": 3.001}, "sites": [["Sc", "4g", 0.1757, 0.6757, 0], ["Ta", "2a", 0, 0, 0], ["Co", "2c", 0, 0.5, 0.5], ["Co", "8j", 0.0686, 0.2248, 0.5], ["B", "4g", 0.3819, 0.8819, 0]], "relaxed_in": "r²SCAN", "starting_structure": "a calculated one from the Alexandria database"}, "ground_state": {"method": "r²SCAN", "program": "dft", "energy_above_hull_meV_per_atom": 27, "magnetic_order": "ferrimagnetic", "kind_of_order_is_decided_in_this_method": false}, "notes_on_the_results": {"notes": ["The anisotropy is not settled, since the spins' response to spin–orbit coupling comes out unstable. An unstable response may be the method's fault, or the calculated collinear order may be no minimum.", "The remaining notes are on the crystal's structure and ground state.", "The magnetic order is undecided, since the lowest states are too close to rank with confidence.", "In its magnetic order, a distortion strains the crystal by up to 0.8% and shifts atoms by up to 0.03 Å, which is averaged out in the structure that is given."]}, "run_times": {"this_calculation": ["r²SCAN single point with force-theorem magnetic anisotropy, stopped by an error, 3 runs (20 atoms, 162 k-points, spin-polarised): 6.9 to 9.9 min each on 16 vCPUs (Intel Xeon), summing to 25 min."]}}